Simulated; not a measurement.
{"formula": "CsK2YbCr2O8", "space_group": "Cm", "property": "electric field gradients and quadrupole couplings", "method": {"name": "r²SCAN+U (U = 1 eV on Cr)", "program": "dft", "known_error": "In our tests on 74 crystals, none a known magnet or with a U, 83 quadrupole couplings lay typically 10% from the measured ones, but small ones can be far off, and in four salts with nearly degenerate d orbitals Fe's Mössbauer splittings were mostly 1.6 to 3 times too large."}, "notes": ["The gradients are for atoms at rest. Vzz is the tensor's principal value of largest size. A coupling is the size of eQVzz/h, for the isotope's tabulated quadrupole moment Q (Stone, IAEA, INDC(NDS)-0833, 2021). A site's number counts its element's sites in the structure's order.", "Spin–orbit coupling is left out, which can move the gradients at and beside Yb. In our tests it moved some heavy elements' by next to nothing, and Bi's in Bi₂Se₃ by over half.", "The gradients are those of the magnetic state, whose order, uneven filling of the orbitals or slight distortion can give a site a gradient or an asymmetry that the structure's symmetry forbids. Where it makes a site's atoms differ, the largest is given. An NQR line leaves out the hyperfine field of that order, which would split it.", "The remaining notes are on the crystal's structure and ground state.", "r²SCAN binds trivalent Yb too weakly, by about 0.6 eV for each Yb atom beyond its usual error, and divalent YbCl₂ by 0.4, in our tests against measurement. It also puts Yb's filled 4f levels too high, which narrows the gap of a compound of divalent Yb or closes it.", "r²SCAN+U can choose the wrong magnetic order, or give one to a crystal that really has none.", "With a U, an order of the d orbitals can distort a crystal far more than it really does."], "caution": "Some of these results are doubtful; see the notes after them.", "values": {"sites": {"Cs": {"Vzz_1e21_V_per_m2": -6.39, "asymmetry": 0.04, "isotope": "133Cs", "quadrupole_coupling_size_MHz": 0.53, "highest_NQR_line_MHz": 0.113}, "K1": {"Vzz_1e21_V_per_m2": -0.36, "asymmetry": 0.59, "Vzz_axis": "at 81° to its shortest bond (to O)", "isotope": "39K", "quadrupole_coupling_size_MHz": 0.527, "highest_NQR_line_MHz": 0.278}, "K2": {"Vzz_1e21_V_per_m2": -0.32, "asymmetry": 0.92, "Vzz_axis": "along b (towards a neighbouring O)", "isotope": "39K", "quadrupole_coupling_size_MHz": 0.459, "highest_NQR_line_MHz": 0.26}, "Yb": {"Vzz_1e21_V_per_m2": null}, "Cr1": {"Vzz_1e21_V_per_m2": 6.94, "asymmetry": 0.02, "isotope": "53Cr", "quadrupole_coupling_size_MHz": 25.2, "highest_NQR_line_MHz": 12.6}, "Cr2": {"Vzz_1e21_V_per_m2": -6.51, "asymmetry": 0.08, "isotope": "53Cr", "quadrupole_coupling_size_MHz": 23.6, "highest_NQR_line_MHz": 11.8}, "O1": {"Vzz_1e21_V_per_m2": 4.6, "asymmetry": 0.55, "isotope": "17O", "quadrupole_coupling_size_MHz": 2.84, "highest_NQR_line_MHz": 0.811}, "O2": {"Vzz_1e21_V_per_m2": -3.33, "asymmetry": 0.49, "isotope": "17O", "quadrupole_coupling_size_MHz": 2.06, "highest_NQR_line_MHz": 0.592}, "O3": {"Vzz_1e21_V_per_m2": -3.3, "asymmetry": 0.49, "isotope": "17O", "quadrupole_coupling_size_MHz": 2.05, "highest_NQR_line_MHz": 0.588}, "O4": {"Vzz_1e21_V_per_m2": -3.45, "asymmetry": 0.8, "isotope": "17O", "quadrupole_coupling_size_MHz": 2.14, "highest_NQR_line_MHz": 0.584}, "O5": {"Vzz_1e21_V_per_m2": 4.28, "asymmetry": 0.66, "isotope": "17O", "quadrupole_coupling_size_MHz": 2.65, "highest_NQR_line_MHz": 0.743}, "O6": {"Vzz_1e21_V_per_m2": 3.57, "asymmetry": 0.98, "isotope": "17O", "quadrupole_coupling_size_MHz": 2.21, "highest_NQR_line_MHz": 0.587}}}, "structure": {"cell": {"a": 10.212, "b": 5.9, "c": 7.743, "beta": 90.01}, "sites": [["Cs", "2a", 0, 0, 0], ["K", "2a", 0.3294, 0, 0.3093], ["K", "2a", 0.6627, 0, 0.6904], ["Yb", "2a", 0.9962, 0, 0.4998], ["Cr", "2a", 0.3293, 0, 0.7479], ["Cr", "2a", 0.6623, 0, 0.2518], ["O", "2a", 0.173, 0, 0.6652], ["O", "2a", 0.3185, 0, 0.9585], ["O", "2a", 0.6515, 0, 0.0412], ["O", "2a", 0.8174, 0, 0.3325], ["O", "4b", 0.0846, 0.2652, 0.3329], ["O", "4b", 0.4077, 0.2329, 0.6677]], "relaxed_in": "r²SCAN+U (U = 1 eV on Cr)", "starting_structure": "a calculated one from the Open Quantum Materials Database"}, "ground_state": {"method": "r²SCAN+U", "program": "dft", "energy_above_hull_meV_per_atom": 54, "magnetic_order": "ferrimagnetic", "kind_of_order_is_decided_in_this_method": false}, "notes_on_the_results": {"notes": ["In 10²¹ V/m², Vzz comes out as +1.76 (asymmetry 0.71) at Yb. That isn't given as a value, since the f shell may be partly filled, and this calculation can't be relied on for which of its orbitals are filled.", "At Cs, Cr1, Cr2, O1, O2, O3, O4, O5 and O6, a coarser mesh of k-points may change the gradient by up to a quarter, or by 0.04 × 10²¹ V/m² where it is small.", "Where the asymmetry is near 1, Vzz's sign and axis say little.", "The remaining notes are on the crystal's structure and ground state.", "The crystal's relaxation began in space group P-3m1 with 14 atoms in the primitive cell, and didn't keep that symmetry.", "The magnetic order is undecided, since the lowest states are too close to rank with confidence.", "The electrons with a U may settle in several states, and this is the lowest that a search found in this cell.", "The crystal comes out as a metal with its U, which suits insulators: a U favours moments, and an order of charges or orbitals that would open a gap can be missed."]}, "run_times": {"this_property": ["r²SCAN+U single point with electric field gradients (14 atoms, 847 k-points, spin-polarised): 14 min on 32 vCPUs (Intel Xeon).", "r²SCAN+U single point with electric field gradients (14 atoms, 420 k-points, spin-polarised): 5.0 min on 16 vCPUs (AMD EPYC).", "Together these used 8.9 vCPU-hours."]}}